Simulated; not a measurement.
{"formula": "YNiAl", "space_group": "P-62m", "property": "optical response and colour of a metal", "method": {"name": "r²SCAN", "program": "dft", "known_error": "In our tests on 21 metals, its reflectance near 633 nm missed the measured one by 4 percentage points in the median, but by 19 to 28 in copper, TiN and AuAl₂, and in an earlier test by 38 in VN."}, "notes": ["The spectrum is that of independent particles, without local fields or spin–orbit coupling. The free electrons' damping isn't calculated, but taken as 0.1 eV. The transitions between bands are smeared by 0.1 eV, and their lifetimes, which would smooth peaks and dips, are left out.", "A reflectance is a flat surface's at normal incidence, and the colour is that of its mirror reflection in daylight. They and ε are means over polarisations. The film is free-standing and has that mean ε, and the sunlight is AM1.5G. The sphere is far smaller than the wavelength, and a value for a range is a mean over photon energy. The dip is the lowest clear local minimum from 390 to 750 nm, and its place is only rough.", "The lowest plasmon is taken as the first energy at which ε₁ rises through zero with an ε₂ under 2, or under 5 if that zero is sharp. The strongest peak of energy loss can lie far higher. Over 8 eV ε₁ often grazes zero, so the plasmon can be many eV wide, and another zero could have counted. Its energy hasn't been tested against measurement.", "The remaining notes are on the crystal's structure and ground state.", "A real form can lie above another if it is made at high pressure or temperature. DFT can also misrank two forms, as r²SCAN puts rutile above anatase, and hcp Co above bcc."], "caution": "The crystal's structure or ground state is in some doubt; see the notes after the results.", "values": {"unscreened_plasma_energy_of_free_electrons_eV": 4.04, "least_unscreened_plasma_energy_over_polarisations_eV": 3.32, "polarisation_of_plasmon_and_onset": "along c", "lowest_plasmon_eV": 14.83, "interband_onset_eV": null, "reflectance_percent": {"450 nm": 55, "550 nm": 56, "633 nm": 52, "650 nm": 51}, "permittivity_at_633_nm": {"ε1": 2.9, "ε2": 22}, "dip_in_reflectance": {"wavelength_nm": 740, "reflectance_percent": 48}, "interband_ε2": {"0.5 eV": 48, "0.75 eV": 37, "1 eV": 29, "1.25 eV": 22, "1.5 eV": 15, "2 eV": 21, "3 eV": 13, "5 eV": 6.7}, "colour_CIELAB": {"L*": 79, "a*": -3, "b*": 1, "C*": 3}, "sunlight_absorbed_by_an_opaque_piece_percent": 41, "daylight_through_a_10_nm_film_percent": 22, "width_of_hyperbolic_range_eV": 0.0, "absorption_of_a_small_sphere_in_water_um2_per_um3": {"400 to 700 nm": 15, "700 to 1350 nm": 7.0}, "mean_interband_ε2_from_800_to_2500_nm": 29}, "structure": {"cell": {"a": 7.017, "c": 3.809}, "sites": [["Y", "3f", 0.4181, 0, 0], ["Ni", "1a", 0, 0, 0], ["Ni", "2d", "1/3", "2/3", 0.5], ["Al", "3g", 0.7661, 0, 0.5]], "relaxed_in": "r²SCAN", "starting_structure": "a calculated one from the Materials Project"}, "ground_state": {"method": "r²SCAN", "program": "dft", "energy_above_hull_meV_per_atom": 8, "magnetic_order": "none"}, "notes_on_the_results": {"notes": ["The free electrons' plasma energy is 4.04 eV (3.3 across c and 5.2 along c). The plasmon is given for light polarised along c, where the crystal conducts best. That polarisation's ε₁ first rises through zero at 1.38 eV, but with an ε₂ of 12 that is too damped to count as a plasmon. The lowest zero that is sharp, or has little loss, is the plasmon at 14.83 eV.", "Up to 8 eV, the mean ε₂ of the transitions between bands has a local peak of 21 at 2.1 eV. For light polarised along c, the ε₂ of the transitions between bands is already over 1 at 0.3 eV, the lowest energy that is looked at, so no onset is given. A clear window, in which it stays under 1 just above the plasmon, is looked for only where the plasmon lies under 5 eV.", "At 633 nm, depending on the polarisation, it reflects 50% across c and 57% along c, a contrast of 8 points by the unrounded values.", "The absorption of a small sphere of it in water has no strong, clear peak between 0.5 and 5 eV, but rises to 80 μm² per μm³ by 5 eV. The sphere's plasmon needs ε₁ near −3.5 and a small ε₂.", "From 2.02 eV to 2.29 eV, ε₁ is negative for one polarisation and positive for another, and that is the widest of several such stretches. But to count as hyperbolic it has to be larger in size than ε₂ in both, and no such range is 0.05 eV wide. Within that stretch it comes nearest at 2.12 eV, where ε is 2.7 + 19i across c and −3.6 + 26i along c.", "The remaining notes are on the crystal's structure and ground state.", "The crystal lies 8 meV per atom above another structure of this formula, one built by analogy with a form of YNiGa, in space group Pnma."]}, "run_times": {"this_property": ["r²SCAN single point with independent-particle optics (9 atoms, 432 k-points, 78 empty bands): 13 min on 4 vCPUs (Intel Xeon)."]}}